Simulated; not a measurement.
{"formula": "CaAg4Cl6", "space_group": "Cm", "property": "refractive index and optical absorption", "method": {"name": "r²SCAN+rVV10 by independent particles, moved to HSE06's gap, without excitons, local fields, phonons or spin–orbit coupling", "program": "dft", "known_error": "In our tests on 54 crystals with direct gaps over 1.2 eV, it missed the refractive index measured below the gap by 3% on average, while Abbe numbers were about a quarter too high, and absorption near the edge was often only half the measured."}, "notes": ["The onsets share the error of HSE06's gap. In our tests on 80 compounds of Cu or Ag, HSE06 missed the measured gap by 0.35 eV on average, and was usually too narrow.", "The remaining notes are on the crystal's structure and ground state.", "r²SCAN+rVV10 puts Cu's and Ag's filled d levels too high, so such a compound's gap is typically 1 to 2 eV too narrow, and can close."], "caution": "The crystal's structure or ground state is in some doubt; see the notes after the results.", "structure": {"cell": {"a": 7.183, "b": 7.105, "c": 9.946, "beta": 99.07}, "sites": [["Ag", "2a", 0, 0, 0], ["Ag", "2a", 0.5053, 0, -0.0077], ["Ag", "4b", -0.0594, 0.2752, 0.6645], ["Ca", "2a", 0.8038, 0, 0.3342], ["Cl", "2a", 0.2335, 0, 0.7912], ["Cl", "2a", 0.7517, 0, 0.7721], ["Cl", "4b", 0.0828, 0.2453, 0.446], ["Cl", "4b", 0.2602, 0.2554, 0.1158]], "relaxed_in": "r²SCAN+rVV10", "starting_structure": "a calculated one from the Alexandria database"}, "values": {"refractive_index_at_long_wavelengths": 1.94, "electronic_permittivity": 3.76, "refractive_index_at_589_nm": 1.99, "refractive_index_at_589_nm_by_polarisation": {"nearly perpendicular to the ab plane": 1.96, "along b": 1.97, "at 6° from a": 2.03}, "birefringence_at_long_wavelengths": 0.053, "birefringence_at_589_nm": 0.062, "abbe_number": 28, "onset_of_direct_absorption_at_1_per_μm_eV": 3.74, "onset_above_band_gap_eV": 0.57, "onset_of_direct_absorption_at_10_per_μm_eV": 5.18, "direct_absorption_at_589_nm_per_μm": 0, "efficiency_of_an_ideal_solar_cell_0.5_μm_thick_by_direct_absorption_percent": 0.8}, "ground_state": {"method": "r²SCAN+rVV10", "program": "dft", "energy_above_hull_meV_per_atom": 71, "magnetic_order": "none"}, "notes_on_the_results": {"notes": ["Every transition is moved up by 0.99 eV, which makes the least direct gap 3.17 eV, as in HSE06. That is also its band gap.", "The transition across r²SCAN+rVV10's least direct gap, at Γ, is weak: its Kane energy 2|p|²/m is 0.07 eV, as a mean over polarisations. The first transition at that point whose mean Kane energy is 1 eV or more lies 2.05 eV higher.", "Direct absorption that is under 1 per μm, but can still matter in a thick piece, begins at the least direct gap of 3.17 eV.", "Some polarisation reaches 1 per μm at 3.61 eV, and at 4.14 eV all of them do, a spread of 0.53 eV. The first polarisation lies at 44° from a and the last at 19° from c, 74° apart.", "Up to 10 eV, the mean ε₂, smoothed by 0.1 eV, has a peak of 5.0 at 9.3 eV.", "Sunlight (AM1.5G) offers 1.1 mA/cm² above the band gap of 3.17 eV, of which a film 500 nm thick on a mirror, with no reflection at its front, absorbs 0.3. With only the radiative loss of a perfect absorber with that gap, a film's efficiency would be 0.8%.", "The remaining notes are on the crystal's structure and ground state.", "The crystal's relaxation moved far from the starting structure."]}, "run_times": {"this_property": ["HSE06 single point with band energies (11 atoms, 48 k-points, bands at 3 k-points): 54 s on 16 vCPUs (Intel Xeon).", "r²SCAN+rVV10 single point with independent-particle optics (11 atoms, 72 k-points, 36-point k-mesh for the optics, 116 bands, k·p interpolation between the k-points): 46 s on 4 vCPUs (Intel Xeon).", "r²SCAN+rVV10 single point with independent-particle optics (11 atoms, 72 k-points, 1 k-point for the optics, 24 empty bands): 37 s on 4 vCPUs (Intel Xeon).", "Together these used 20 vCPU-minutes."]}}